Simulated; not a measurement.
{"formula": "CuAl2", "space_group": "Pnma", "property": "relaxed structure and formation energy", "method": {"name": "r²SCAN", "program": "dft", "known_error": "On alloys and other crystals with few anions or none in our tests, it missed measured formation enthalpies by 0.05 eV per atom and volumes by 1.5% on average. Its competing phases and elements may have used any of our builds. Put on one zero, their energies agreed within 0.13 meV per atom in nine of ten, but about one magnetic run in fifty ended in another state."}, "notes": ["A learned potential took the relaxation's first steps, and DFT finished it. No distortion of lower symmetry was looked for, except any that an order of spins or orbitals brings, so the crystal may be unstable against one.", "The hull is built from a list of measured and predicted phases of these elements, in the same method. Most of those were relaxed by a learned potential and then loosely by DFT, which in a few left the potential's cell as it was.", "In our tests the cohesive energies of 22 transition metals missed by 0.4 eV per atom on average, and a compound carries its elements' errors in proportion.", "The states at the Fermi level are averaged over about 0.1 eV.", "A label such as Al1 counts that element's sites, in the structure's order.", "The formation energy is relative to fcc Cu and fcc Al."], "values": {"formation_energy_eV_per_atom": -0.096, "energy_above_hull_meV_per_atom": 115, "cohesive_energy_eV_per_atom": 3.79, "band_gap_eV": 0.0, "states_at_fermi_level_per_eV_per_atom": 0.27, "unenhanced_sommerfeld_coefficient_mJ_per_K2_per_mol_of_atoms": 0.64, "density_g_per_cm3": 4.46, "volume_Å3_per_atom": 14.57, "magnetic_order": "none", "dimensions_of_bonding": 3, "is_polar": false, "nearest_neighbours_Å": {"Cu–Al": 2.4}, "neighbours": {"Cu": "9 Al at 2.40 to 2.68 Å", "Al1": "5 Cu (1 at 2.64, 2 at 2.66 and 2 at 2.68 Å) and 8 Al at 2.82 to 3.19 Å", "Al2": "4 Cu (1 at 2.40, 2 at 2.46 and 1 at 2.53 Å) and 8 Al at 2.73 to 3.11 Å [distorted cuboctahedron]"}, "shortest_distances_of_other_pairs_Å": {"Cu–Cu": 3.44}, "lowest_mixture_of_other_formulas": [{"formula": "Cu2Al3", "space_group": "P-3m1", "share_of_atoms": 0.833, "formation_energy_eV_per_atom": -0.192, "structure_is_from": "the Materials Project"}, {"formula": "Al", "share_of_atoms": 0.167}], "energy_above_that_mixture_meV_per_atom": 63}, "measured": ["Measured on Al2Cu (Al2Cu type, I4/mcm): band gap 0 eV (a metal, no gap).", "Measured on Al2Cu (I4/mcm): density 4.35 g/cm³.", "Measured on Al2Cu (θ, I4/mcm): density 4.36 g/cm³.", "Measured on CuAl2 (I4/mcm): formation enthalpy -9.75 kcal/mol (298 K).", "Measured on CuAl2 (I4/mcm): formation enthalpy -9.75 kcal/mol, or -0.141 eV/atom (298 K).", "Measured on Al2Cu (θ, I4/mcm): formation enthalpy -40.2 kJ/mol.", "Measured on Al2Cu (I4/mcm): volume 14.96 Å³/atom (diffraction)."], "structure": {"cell": {"a": 6.119, "b": 3.834, "c": 7.455}, "sites": [["Cu", "4c", 0.2526, 0.25, 0.1443], ["Al", "4c", 0.0471, 0.25, 0.833], ["Al", "4c", 0.1491, 0.25, 0.4543]], "relaxed_in": "r²SCAN", "before_relaxation": {"source": "a calculated one from the Alexandria database", "space_group": "Pnma", "cell": {"a": 6.251, "b": 3.84, "c": 7.519}, "sites": [["Cu", "4c", 0.2488, 0.25, 0.1407], ["Al", "4c", 0.0468, 0.25, 0.8326], ["Al", "4c", 0.1446, 0.25, 0.4507]]}}, "notes_on_the_results": {"notes": ["The crystal lies 115 meV per atom above another structure of this formula, one from the Materials Project in space group Fm-3m. That structure has a formation energy of −0.211 eV per atom and 15.7 Å³ per atom, and is listed with 3 atoms in its primitive cell. On its own mesh of k-points, that structure's gap is zero in r²SCAN.", "No lower state came from starting with parallel spins."]}, "run_times": {"relaxation_and_ground_state": ["The learned potential PET-MAD, first guess at the structure, which DFT may not use (12 atoms): 13 s on 4 vCPUs (Intel Xeon).", "r²SCAN single point, 5 runs (12 atoms): from 7 s (200 k-points, light settings) to 23 s (500 k-points) on 4 vCPUs (AMD EPYC), summing to 74 s.", "r²SCAN relaxation, 2 runs (12 atoms): 8 s (224 k-points, 5 steps) and 13 s (500 k-points, 6 steps) on 16 vCPUs (AMD EPYC).", "r²SCAN single point with band energies (12 atoms, 240 k-points, bands at 212 k-points): 7 s on 16 vCPUs (AMD EPYC).", "Together these used 13 vCPU-minutes."]}}